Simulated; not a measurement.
{"formula": "CaCdCoF6", "space_group": "P-31c", "property": "band gap", "method": {"name": "HSE06, without phonons or spin–orbit coupling", "program": "dft", "known_error": "In our tests on 44 magnetic insulators of 3d metals, HSE06 missed the measured gap, mostly an edge of absorption, by 0.7 eV on average, and was usually too wide."}, "notes": ["Excitations within a partly filled d shell can absorb light far below this gap.", "The remaining notes are on the crystal's structure and ground state.", "r²SCAN+U can choose the wrong magnetic order, or give one to a crystal that really has none."], "caution": "The crystal's structure or ground state is in some doubt; see the notes after the results.", "structure": {"cell": {"a": 5.599, "c": 9.16}, "sites": [["Ca", "2c", "1/3", "2/3", 0.25], ["Cd", "2b", 0, 0, 0], ["Co", "2d", "2/3", "1/3", 0.25], ["F", "12i", 0.0274, 0.3528, 0.6312]], "relaxed_in": "r²SCAN+U (U = 2.3 eV on Co)", "starting_structure": "a calculated one from the Alexandria database"}, "values": {"band_gap_eV": 4.39, "gap_type": "indirect, but nearly direct", "valence_top_at": "M", "conduction_bottom_at": "Γ", "least_direct_gap_eV": 4.4, "least_direct_gap_at": "Γ", "sizes_of_the_largest_moments_within_atomic_spheres_μB": {"Co": 2.66}}, "ground_state": {"method": "r²SCAN+U", "program": "dft", "energy_above_hull_meV_per_atom": 71, "band_gap_eV": 3.5, "magnetic_order": "antiferromagnetic", "kind_of_order_is_decided_in_this_method": false}, "notes_on_the_results": {"notes": ["The remaining notes are on the crystal's structure and ground state.", "The magnetic order is undecided, since the lowest states are too close to rank with confidence.", "The gap depends on the order: in r²SCAN+U and on the same k-points, another state, with a net moment of 3.0 μB per formula unit, has a gap that is 0.08 eV narrower."]}, "run_times": {"this_property": ["HSE06 single point with band energies (18 atoms, 32 k-points, bands at 1 k-point, spin-polarised): 46 s on 16 vCPUs (Intel Xeon)."]}}